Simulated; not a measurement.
{"formula": "Y2Be2FeSi2O10", "space_group": "P2_1/c", "property": "altermagnetism and spin splitting", "method": {"name": "r²SCAN+U (U = 2.5 eV on Fe)", "program": "dft", "known_error": "Its classing of a given order agreed with a second analysis for all 137 antiferromagnets in our tests, and r²SCAN overstated the largest splitting by 40% in the one metal that we set against photoemission (Yang et al., arXiv:2405.12575)."}, "notes": ["These values belong to the calculated collinear order, which may well not be the real one, and another order would have others.", "A mean splitting is over a k-mesh with points where symmetry allows no splitting, which in our tests made it typically 5% too low, and can hide most of a small one.", "The remaining notes are on the crystal's structure and ground state.", "In our tests on oxides, the gap in r²SCAN with a U missed measured ones by 0.5 eV on average, and was about as often too wide as too narrow.", "r²SCAN+U can choose the wrong magnetic order, or give one to a crystal that really has none."], "caution": "Some of these results are doubtful; see the notes after them.", "values": {"is_altermagnet": true, "largest_spin_moment_within_a_sphere_μB": 3.4, "wave_type": "d", "mean_splitting_in_the_top_1_eV_of_filled_states_eV": 0.007, "mean_splitting_in_the_bottom_1_eV_of_empty_states_eV": 0.012, "largest_splitting_in_those_filled_states_eV": 0.029, "is_clearly_below_other_sorts_of_order": false, "best_other_order_less_best_altermagnet_meV_per_magnetic_atom": -0.2}, "structure": {"cell": {"a": 4.747, "b": 7.499, "c": 9.944, "beta": 90.61}, "sites": [["Y", "4e", 0.0011, 0.1071, 0.6714], ["Be", "4e", 0.4648, 0.5867, 0.3346], ["Fe", "2a", 0, 0, 0], ["Si", "4e", 0.4814, 0.2201, 0.4222], ["O", "4e", 0.2013, 0.0874, 0.1674], ["O", "4e", 0.2389, 0.0851, 0.4706], ["O", "4e", 0.3079, 0.6521, 0.1954], ["O", "4e", 0.3143, 0.1073, 0.8579], ["O", "4e", 0.324, 0.7133, 0.4506]], "relaxed_in": "r²SCAN+U (U = 2.5 eV on Fe)", "starting_structure": "a calculated one from the Materials Project"}, "ground_state": {"method": "r²SCAN+U", "program": "dft", "energy_above_hull_meV_per_atom": 0, "magnetic_order": "antiferromagnetic", "kind_of_order_is_decided_in_this_method": false}, "notes_on_the_results": {"notes": ["In the calculated order, spins are parallel out to 4.75 Å, and opposed in all of the Fe–Fe pairs at 6.23 Å and in none at 7.50 Å. The real crystal's pattern can be another.", "It is an altermagnet, of d-wave type. No translation or inversion takes one spin's atoms to the other's, but a twofold screw rotation does. So the two spins' bands are split, with a sign that changes across two surfaces through Γ. Of the orders that were searched, the best that isn't an altermagnet lies within 0.5 meV per Fe of it, which is too close to rank. That compares the best order of each sort on the structure and k-points of the search's rougher runs, and so leaves out what each gains by relaxing. An order that alternates from cell to cell is no altermagnet. For each of the 7 distinct ways to double the cell, the one that is most like this order was also run, with no atom moved from this order's own relaxed structure. The lowest of those, which alternates across the (100) planes, lies within 0.5 meV per Fe of it, which is too close to rank. The energy that is given for the best other order counts the lowest of the doubled cells too.", "The splittings leave out spin–orbit coupling, and are between each band and the same band of the other spin at its k-point. The largest splitting found in the top 1 eV of the filled states is 0.029 eV, between −0.68 and −0.65 eV from the valence top, at a point near k = (0.33, 0.25, 0). Bands are paired in order of energy, which understates a splitting where they cross. Here k is in the reciprocal axes of the conventional cell.", "The remaining notes are on the crystal's structure and ground state.", "The magnetic order is undecided, since the lowest states are too close to rank with confidence.", "The gap depends on the order: in r²SCAN+U and on the same k-points, another state, with a net moment of 4.0 μB per formula unit, has a gap that is 0.09 eV narrower."]}, "run_times": {"this_property": ["r²SCAN+U single point, 8 runs (spin-polarised): from 25 s (34 atoms, 64 k-points) to 85 s (68 atoms, 32 k-points) on 16 vCPUs (AMD EPYC), summing to 8.9 min."]}}